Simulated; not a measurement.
{"formula": "SnC5ONH4SCl", "space_group": "P-1", "property": "band gap", "method": {"name": "HSE06, without phonons or spin–orbit coupling, but for the values that name the coupling", "program": "dft", "known_error": ""}, "notes": ["HSE06's band edges were sought on its k-mesh, at points where the ground state's bands lie at or near their edges, and where its own levels pointed to a narrower gap. So a place that symmetry doesn't fix is usually taken from those bands, and is only rough.", "The change that spin–orbit coupling makes to the gap is from HSE06 made self-consistent with it.", "Coordinates of k are in the reciprocal axes of the conventional cell."], "values": {"band_gap_eV": 3.33, "gap_type": "indirect", "valence_top_at": "near k = (0.43, 0.38, 0.5)", "conduction_bottom_at": "near k = (0.2, 0.41, 0.34)", "least_direct_gap_eV": 3.42, "least_direct_gap_at": "near k = (0.4, 0.38, 0.44)", "band_gap_with_spin_orbit_eV": 3.33, "least_direct_gap_with_spin_orbit_eV": 3.42}, "structure": {"cell": {"a": 5.775, "b": 7.457, "c": 9.275, "alpha": 79.6, "beta": 74.41, "gamma": 83.49}, "sites": [["N", "2i", 0.1293, 0.0284, 0.176], ["H", "2i", 0.1049, 0.3572, 0.8821], ["H", "2i", 0.3265, 0.6206, 0.9692], ["H", "2i", 0.3916, 0.1273, 0.9876], ["H", "2i", 0.4544, 0.8339, 0.7276], ["Sn", "2i", 0.2219, 0.7202, 0.4354], ["C", "2i", 0.0426, 0.2691, 0.989], ["C", "2i", 0.1055, 0.9691, 0.741], ["C", "2i", 0.2026, 0.1437, 0.0443], ["C", "2i", 0.1976, 0.7202, 0.9283], ["C", "2i", 0.2693, 0.8379, 0.7943], ["O", "2i", 0.2978, 0.9097, 0.22], ["S", "2i", 0.194, 0.1244, 0.5785], ["Cl", "2i", 0.1833, 0.4606, 0.2947]], "relaxed_in": "r²SCAN+rVV10", "starting_structure": "a measured one from the Crystallography Open Database"}, "ground_state": {"method": "r²SCAN+rVV10", "program": "dft", "energy_above_hull_meV_per_atom": 376, "band_gap_eV": 2.69, "band_gap_with_spin_orbit_eV": 2.69, "magnetic_order": "none"}, "notes_on_the_results": {"notes": ["At their nearest, the two edges' k-points lie 0.26 Å⁻¹ apart."]}, "run_times": {"this_property": ["HSE06 single point with band energies (28 atoms, 32 k-points, bands at 7 k-points): 21 s on 32 vCPUs (AMD EPYC).", "HSE06 single point with band energies (28 atoms, 12 k-points, bands at 3 k-points): 15 s on 16 vCPUs (AMD EPYC).", "HSE06+SOC single point with band energies (28 atoms, 12 k-points, bands at 3 k-points): 2.0 min on 16 vCPUs (AMD EPYC).", "Together these used 47 vCPU-minutes."]}}